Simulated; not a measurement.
{"formula": "KNaSmTaO5", "space_group": "P4/nmm", "property": "point defect", "of": {"defect": "O vacancy", "site": ["O", "8j", 0.0187, 0.0187, 0.6693]}, "method": {"name": "DD-RSH-CAM supercell at one k-point, with the atoms held where r²SCAN left them after a search in PBEsol, and corrected for its size", "program": "VASP 6.6.1, with our DFT code for the band gap and the permittivities, and pydefect 0.10.1 for the correction", "known_error": "Seven anion vacancies' levels were 0.2 eV from measured ones on average."}, "notes": ["Charges from +2 to 0 were calculated, in a supercell of 72 atoms whose images lie 11.4 Å apart. There, at one mean-value k-point, away from Γ, VASP relaxed nine defect structures with PBEsol, and then, with r²SCAN, the best at each charge that the defect held. A relaxation stops, often at its first step in the second functional, once it is predicted to gain under 4 meV more in the first or 8 meV in the second, and that gain is counted. One that runs out of steps may have up to 50 meV left. The size correction (after Kumagai and Oba) uses a static permittivity of 12.2 to 12.8 by axis. Of two sites it is on the one that is lowest at a charge of +2, by 4.91 eV in PBEsol. Its other charges were started only there, and on another site its levels may differ.", "Only the nearest neighbours are listed, so longer bonds may be left out.", "The remaining notes are on the crystal's structure and ground state.", "Sm is calculated as trivalent, with its 4f electrons held in the core, so their moment and levels are left out. Its PAW file is pslibrary's, regenerated with an added f projector that was set by agreement with VASP.", "Sm's empty 4f level may really lie below the conduction band, and narrow the gap.", "The gap in r²SCAN is usually too narrow, unless a real 4f level lies inside it.", "The ground state's values with spin–orbit coupling are our DFT code's without it, plus the changes that VASP finds in r²SCAN, since our DFT code can't add it with our PAW files that hold 4f electrons in the core."], "caution": "Some of these results are doubtful; see the notes after them.", "structure": {"origin_choice": 2, "cell": {"a": 5.691, "c": 8.226}, "sites": [["K", "2a", 0.75, 0.25, 0], ["Na", "2c", 0.25, 0.25, 0.2411], ["Sm", "2b", 0.75, 0.25, 0.5], ["Ta", "2c", 0.25, 0.25, 0.7407], ["O", "2c", 0.25, 0.25, 0.9649], ["O", "8j", 0.0187, 0.0187, 0.6693]], "relaxed_in": "r²SCAN", "starting_structure": "a calculated one from the Materials Project"}, "values": {"host_band_gap_eV": 6.91, "stable_charges": [2, 0], "further_charges_may_be_stable": true, "transition_levels": [{"charges": "+2/0", "above_valence_band_eV": 5.39, "below_conduction_band_eV": 1.52}]}, "ground_state": {"method": "r²SCAN", "program": "our DFT code", "energy_above_hull_meV_per_atom": 0, "magnetic_order_without_4f_moments": "none"}, "notes_on_the_results": {"notes": ["VASP then ran DD-RSH-CAM on three of the defect's structures and on the perfect cell, with the atoms held. Those are the states that were stable in r²SCAN or might become so, and the hybrid hasn't tested any other charge. The valence-band top is the perfect cell's highest level, moved by r²SCAN's step from its k-point to the true top, and the gap of 6.9 eV is DD-RSH-CAM's by our DFT code. These values leave out spin–orbit coupling, which hardly changes the ground state's gap. The 4f electrons of Sm are held in the core, so any band edge, level or trapping that they would bring is left out. DD-RSH-CAM's share of exact exchange falls from 100% at short range to 31% at long range, which is the inverse of the crystal's electronic permittivity, and is half way between at 0.4 Å. Where a band edge is made of d levels whose shell isn't full, DD-RSH-CAM's gap can be far too wide: by 1 to 3 eV in the monoxides from MnO to NiO (Liu et al., 2020, J. Phys.: Condens. Matter 32, 015502). In our tests it is 0.7 eV too wide in TiO₂, whose shell is empty, and in LiCoO₂, whose cobalt has no moment, it is 6.5 eV where HSE06 gives 4.2.", "As the Fermi level rises through the gap, the defect's charge goes from +2 to 0. (+2/0) lies 5.39 eV above the valence-band top and 1.52 eV below the conduction-band bottom. It takes more than one electron at once (negative U), and there the charge +1 lies 0.16 eV higher. No negative state was found to be stable in the gap.", "Counting from the valence-band top, the study from r²SCAN's energies, in HSE06's gap of 5.1 eV, has (+2/+1) at 3.78 eV; (+1/0) at 3.83 eV. That puts (+2/+1) 1.30 eV and (+1/0) 1.25 eV below HSE06's conduction-band bottom.", "At a charge of +2, one O atom nearby moves 1.0 Å, to lie between two empty sites, and then has 1 Ta at 1.86 Å and 1 Sm at 2.36 Å, while one other O atom moves 1.0 Å towards the site. At a charge of 0, its nearest Ta (at first 1.95 Å away) moves about 0.05 Å outwards, and its nearest Na (at first 2.29 Å away) moves by under 0.05 Å on average.", "At a charge of +1, DD-RSH-CAM leaves a force of 0.9 eV/Å, net of any in the perfect cell, on an atom of a localised state that misses being stable by 0.16 eV, so that state might gain up to some tenths of an eV by relaxing.", "No run was made at a negative charge, since the search stops where PBEsol shows no level of the defect's own for more electrons, so such a state isn't ruled out."]}, "run_times": {"this_property": ["Our DFT code, r²SCAN DFPT permittivity and Born charges with their ground state (18 atoms, 36 k-points): 72 s on 16 vCPUs (AMD EPYC).", "Our DFT code, RPA@r²SCAN dielectric matrix at one q-point with its ground state (18 atoms, 2 k-points, 1,112 empty bands, 150 eV screening cutoff): 19 s on 16 vCPUs (Intel Xeon).", "Our DFT code, DD-RSH-CAM single point (18 atoms, 32 k-points): 37 s on 16 vCPUs (Intel Xeon).", "Our DFT code, r²SCAN single point (18 atoms, 36 k-points): 11 s on 4 vCPUs (Intel Xeon).", "Our DFT code, HSE06 single point (18 atoms, 32 k-points): 41 s on 16 vCPUs (Intel Xeon).", "Our DFT code, r²SCAN single point with band energies (18 atoms, 64 k-points, bands at 4 k-points): 17 s on 4 vCPUs (Intel Xeon).", "Our DFT code, r²SCAN DFPT Γ-point phonons, permittivity and Born charges with their ground state (18 atoms, 36 k-points): 3.5 min on 16 vCPUs (AMD EPYC).", "pydefect, finite-size charge corrections, 9 runs: 2 to 4 s each on 4 vCPUs, summing to 27 s.", "Its runs, timed or not, include those on the perfect crystal, and the semilocal search for the defect's structures."]}}